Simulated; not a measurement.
{"formula": "Na2CeAg2S4", "space_group": "C2/m", "property": "relaxed structure and formation energy", "method": {"name": "r²SCAN", "program": "dft", "known_error": "On compounds other than oxides and halides in our tests, it missed measured formation enthalpies by 0.06 eV per atom and volumes by 1.6% on average. Its competing phases and elements may have used any of our builds. Put on one zero, their energies agreed within 0.13 meV per atom in nine of ten, but about one magnetic run in fifty ended in another state."}, "notes": ["A learned potential took the relaxation's first steps, and DFT finished it. No distortion of lower symmetry was looked for, except any that an order of spins or orbitals brings, so the crystal may be unstable against one.", "The hull is built from a list of measured and predicted phases of these elements, in the same method. Most of those were relaxed by a learned potential and then loosely by DFT, which in a few left the potential's cell as it was.", "In our tests the cohesive energies of 22 transition metals missed by 0.4 eV per atom on average, and a compound carries its elements' errors in proportion.", "A label such as S1 counts that element's sites, in the structure's order.", "The formation energy is relative to bcc Na, fcc Ag, fcc Ce and orthorhombic S₈.", "Our list of phases has no other structure of this formula, so none was compared.", "r²SCAN leaves the 4f electron of trivalent Ce at the Fermi level, which can make an insulator a metal. A partly filled 4f shell has several states in r²SCAN, and a calculation can end in one that is up to 0.1 eV per atom above the lowest.", "r²SCAN puts Cu's and Ag's filled d levels too high, so such a compound's gap is typically 0.6 to 1.1 eV too narrow, and can close."], "caution": "Some of these results are doubtful; see the notes after them.", "values": {"formation_energy_eV_per_atom": -1.208, "energy_above_hull_meV_per_atom": 31, "cohesive_energy_eV_per_atom": 3.84, "band_gap_eV": 0.73, "gap_is_direct": false, "least_direct_gap_eV": 0.75, "density_g_per_cm3": 4.36, "volume_Å3_per_atom": 22.42, "magnetic_order": "none", "dimensions_of_bonding": 3, "is_polar": false, "nearest_neighbours_Å": {"Ag–S": 2.49, "Ce–S": 2.76, "Na–S": 2.87}, "neighbours": {"Na": "5 S (2 at 2.87, 2 at 2.98 and 1 at 3.03 Å) [NaS₅ square pyramid]", "Ag": "4 S (1 at 2.49, 1 at 2.62 and 2 at 2.65 Å), 2 Ag at 2.88 Å, 1 Na at 3.39 Å and 2 Ce at 3.43 Å [AgS₄ tetrahedron, angles 100 to 118°]", "Ce": "6 S at 2.76 Å and 4 Ag at 3.43 Å [CeS₆ octahedron, angles 85 to 95°]", "S1": "3 Ag (1 at 2.62 and 2 at 2.65 Å), 1 Ce at 2.76 Å and 3 Na (2 at 2.87 and 1 at 3.03 Å)", "S2": "1 Ag at 2.49 Å, 2 Ce at 2.76 Å and 2 Na at 2.98 Å"}, "shortest_distances_of_other_pairs_Å": {"Na–Ce": 3.65, "Na–Na": 3.91}, "lowest_mixture_of_other_formulas": [{"formula": "Na2CeS3", "space_group": "C2/m", "share_of_atoms": 0.667, "formation_energy_eV_per_atom": -1.796, "structure_is_by_analogy": true}, {"formula": "Ag2S", "space_group": "Cmcm", "share_of_atoms": 0.333, "formation_energy_eV_per_atom": -0.125, "structure_is_from": "the Materials Project"}], "energy_above_that_mixture_meV_per_atom": 31}, "structure": {"cell": {"a": 14.973, "b": 4.053, "c": 7.541, "beta": 118.14}, "sites": [["Na", "4i", 0.1514, 0, 0.5466], ["Ag", "4i", 0.3253, 0, 0.0398], ["Ce", "2a", 0, 0, 0], ["S", "4i", 0.2088, 0, 0.2112], ["S", "4i", 0.4879, 0, 0.7404]], "relaxed_in": "r²SCAN", "before_relaxation": {"source": "a calculated one from the Alexandria database", "space_group": "C2/m", "cell": {"a": 15.057, "b": 4.075, "c": 7.564, "beta": 118.16}, "sites": [["Na", "4i", 0.1514, 0, 0.5485], ["Ag", "4i", 0.3271, 0, 0.0422], ["Ce", "2a", 0, 0, 0], ["S", "4i", 0.2082, 0, 0.2092], ["S", "4i", 0.4863, 0, 0.7402]]}}, "notes_on_the_results": {"notes": ["Through its 5 S, Na shares a face with 1 Ce, edges with 4 Na and 1 Ag, and corners with 9 Ag and 4 Ce. Through its 4 S, Ag shares edges with 1 Na, 2 Ag and 2 Ce, and corners with 9 Na, 2 Ag (Ag–S–Ag 100°) and 1 Ce. Through its 6 S, Ce shares faces with 2 Na, edges with 4 Ag and 2 Ce, and corners with 8 Na and 2 Ag.", "No moments survive from a start with parallel spins.", "The band gap is indirect, from Γ to the zone-boundary point k = (0.5, 0.5, −0.5). The least direct gap lies at Γ. Here k is in the reciprocal axes of the conventional cell.", "Its Ce comes out tetravalent, with no moment, which is doubtful in a compound without N, O, F or Cl: in our tests Ce was trivalent in all 30 such compounds that had a gap and a measured structure, though most of their formulas ask for that. So the real crystal, if it exists, may have moments on Ce, and then a narrower gap or none, whatever the method's usual error."]}, "run_times": {"relaxation_and_ground_state": ["The learned potential PET-MAD, first guess at the structure, which DFT may not use (9 atoms): 13 s on 4 vCPUs (AMD EPYC).", "r²SCAN single point, 3 runs (9 atoms): from 16 s (288 k-points) to 20 s (48 k-points, spin-polarised) on 4 vCPUs (Intel Xeon), summing to 54 s.", "r²SCAN relaxation (9 atoms, 96 k-points, 5 steps): 11 s on 16 vCPUs (Intel Xeon).", "r²SCAN single point with band energies (9 atoms, 120 k-points, bands at 181 k-points): 6 s on 16 vCPUs (AMD EPYC).", "r²SCAN single point with band energies (9 atoms, 120 k-points, bands at 27 k-points): 20 s on 4 vCPUs (Intel Xeon).", "Together these used 10 vCPU-minutes."]}}